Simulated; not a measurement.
{"formula": "Ba2Mg4GaGe3", "space_group": "P-4m2", "property": "orbital make-up of the electronic states", "method": {"name": "r²SCAN, with Löwdin's projections of the states", "program": "our DFT code", "known_error": "In our tests on 61 crystals, our DFT code and VASP agreed within 0.05 eV on a centre and 1 point on a share nine times in ten, but another choice of orbitals often changes a share by 10 to 60% of itself, and typically moves a centre by 0.1 eV, or by 0.3 for an early metal's d and 0.7 for a metal's p."}, "notes": ["Our DFT code projects the states on free atoms' orbitals, made orthogonal by Löwdin's method, and our own script averages over energy, so counts and shares are approximate.", "A shell's centre is the mean energy of the middle 80% of its filled states, over all its element's atoms, and its marks are the means around their 10% and 90% points. Its count includes its share of the bonds, so a formally empty shell has one too.", "Energies are from the Fermi level, and states are counted down to −17 eV. A shell may have gaps between its marks, so its centre is a mean and needn't be a level. Weight in a distant band can pull a mark far out, and the centre too.", "Densities of states are of both spins, and are converged to about 5%, except beside narrow peaks and in dips. Those at the Fermi level are averaged over about 0.1 eV, so beside a steep edge they take in its tail.", "The rest of the states lies in shells that aren't named, such as most elements' outer s, or in no orbital, as between the atoms. Most metals' empty p shells aren't projected on, so their neighbours' counts and shares take in part of that weight.", "The empty d shell of Ba is projected on for the shares, and not for the counts.", "The d shell of Ba is wide enough to take in part of the neighbours' states, so its weight at the Fermi level can be too high.", "These states are calculated without spin–orbit coupling, which would split Ba 5p."], "values": {"filled_shells": {"Ba 5p": {"electrons_per_atom": 6.0, "centre_eV": -13.45, "lower_mark_eV": -13.6, "upper_mark_eV": -13.1}, "Ga 4s": {"electrons_per_atom": 1.6, "centre_eV": -5.57, "lower_mark_eV": -7.6, "upper_mark_eV": -1.7}, "Ga 4p": {"electrons_per_atom": 2.8, "centre_eV": -1.7, "lower_mark_eV": -6.2, "upper_mark_eV": -0.3}, "Ge 4s": {"electrons_per_atom": 1.7, "centre_eV": -7.93, "lower_mark_eV": -8.7, "upper_mark_eV": -4.9}, "Ge 4p": {"electrons_per_atom": 4.1, "centre_eV": -1.65, "lower_mark_eV": -3.7, "upper_mark_eV": -0.4}}, "states_at_the_fermi_level_per_eV_per_atom": 0.45, "mean_states_per_eV_per_atom_in_ranges_from_the_fermi_level": {"−1.5 to 0 eV": 0.65, "−0.3 to 0 eV": 0.42, "0 to 0.3 eV": 0.3, "0 to 1.5 eV": 0.16}, "shares_at_the_fermi_level_percent": {"Ge 4p": 53, "Ga 4p": 18, "Ba 5d": 18, "Ga 4s": 3, "Ge 4s": 1, "the rest": 6}, "states_at_the_fermi_level_per_eV_per_atom_of_its_element": {"Ba 5d": 0.41, "Ga 4s": 0.16, "Ga 4p": 0.82, "Ge 4s": 0.021, "Ge 4p": 0.8}}, "structure": {"cell": {"a": 4.668, "c": 11.463}, "sites": [["Ba", "2g", 0, 0.5, 0.2504], ["Mg", "1a", 0, 0, 0], ["Mg", "1b", 0.5, 0.5, 0], ["Mg", "2g", 0, 0.5, 0.6303], ["Ga", "1c", 0.5, 0.5, 0.5], ["Ge", "1d", 0, 0, 0.5], ["Ge", "2g", 0, 0.5, 0.8668]], "relaxed_in": "r²SCAN", "starting_structure": "a calculated one from the Alexandria database"}, "ground_state": {"method": "r²SCAN", "program": "our DFT code", "energy_above_hull_meV_per_atom": 41, "magnetic_order": "none"}, "notes_on_the_results": {"notes": ["Within 1.5 eV of the Fermi level the density of states, per eV and atom and averaged over about 0.1 eV, is highest (0.85) at −1.15 eV. It stays above half of that from −2.03 to −0.28 eV, which reaches beyond those 1.5 eV. Within 1.5 eV of the Fermi level it is lowest (0.012) at +0.50 eV."]}, "run_times": {"this_property": ["Our DFT code, r²SCAN single point with density of states, 2 runs (10 atoms, 192 k-points, 1,176-point k-mesh for the density of states): 33 to 35 s each on 16 vCPUs (AMD EPYC).", "Of these, the runs added for the analysis of the shells (methods run: r²SCAN) used 9.3 vCPU-minutes.", "Of these, the runs added for the analysis of the Fermi level (methods run: r²SCAN) used 8.8 vCPU-minutes.", "A calculation may also rest on runs that weren't added for it."]}}